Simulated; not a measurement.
{"formula": "RbFe3(SeO4)2(OH)6", "space_group": "R-3m", "property": "shifts of the vibrations at Γ with pressure", "method": {"name": "harmonic modes at Γ, from force constants by displacements in r²SCAN+U, in cells with 2% less and more volume, with the shape and atoms relaxed, in the same magnetic order", "program": "The DFT code, with our own scripts for the modes and their slopes", "known_error": "We haven't tested a magnet's slopes against measurement, but in 14 insulators without moments, half of 62 measured slopes, all under 10 cm⁻¹ per GPa, were met within 0.4."}, "notes": ["A Grüneisen parameter is −d ln ν/d ln V, and a slope is that times the frequency over the bulk modulus, both at zero pressure and 0 K.", "In our tests, two codes' Grüneisen parameters differed by up to 0.15 for lines above 170 cm⁻¹, and mostly by up to 0.4 for those from 90 to 150, and none under 90 was compared. For a line near 90 cm⁻¹ that pressure softens fast, they were −5.9 and −4.4.", "Polar modes are taken at their transverse frequencies.", "The magnetic order lowers the symmetry, and so splits some lines. Their means are given.", "The remaining notes are on the crystal's structure and ground state.", "In our tests on oxides, the gap in r²SCAN with a U missed measured ones by 0.5 eV on average, and was about as often too wide as too narrow.", "r²SCAN+U can choose the wrong magnetic order, or give one to a crystal that really has none."], "caution": "The crystal's structure or ground state is in some doubt; see the notes after the results.", "values": {"highest_mode_slope_cm-1_per_GPa": -18.1, "highest_mode_gruneisen_parameter": -0.22, "least_gruneisen_parameter_of_modes_from_50_cm-1": -1.9, "modes": [{"frequency_cm-1": 90, "symmetry": "Eu", "allowed_in": "infrared", "gruneisen_parameter": 1.9, "slope_cm-1_per_GPa": 4.0, "kinetic_energy_and_motion": "Rb 68%"}, {"frequency_cm-1": 105, "symmetry": "A1u", "allowed_in": "neither Raman nor infrared", "gruneisen_parameter": 0.7, "slope_cm-1_per_GPa": 1.7, "kinetic_energy_and_motion": "O 54%, Fe 45%"}, {"frequency_cm-1": 115, "symmetry": "Eg", "allowed_in": "Raman", "gruneisen_parameter": 1.1, "slope_cm-1_per_GPa": 3.0, "kinetic_energy_and_motion": "Se 54%, O 46%; shifts SeO₄ groups"}, {"frequency_cm-1": 121, "symmetry": "A2u", "allowed_in": "infrared", "gruneisen_parameter": 2.7, "slope_cm-1_per_GPa": 7.5, "kinetic_energy_and_motion": "Rb 83%"}, {"frequency_cm-1": 121, "symmetry": "A2g", "allowed_in": "neither Raman nor infrared", "gruneisen_parameter": -1.9, "slope_cm-1_per_GPa": -5.4, "kinetic_energy_and_motion": "O 100%; turns SeO₄ groups"}, {"frequency_cm-1": 126, "symmetry": "Eu", "allowed_in": "infrared", "gruneisen_parameter": 1.6, "slope_cm-1_per_GPa": 4.5, "kinetic_energy_and_motion": "Fe 47%, O 29%, Se 16%"}, {"frequency_cm-1": 154, "symmetry": "Eu", "allowed_in": "infrared", "gruneisen_parameter": 0.9, "slope_cm-1_per_GPa": 3.2, "kinetic_energy_and_motion": "O 46%, Fe 33%"}, {"frequency_cm-1": 168, "symmetry": "A1u", "allowed_in": "neither Raman nor infrared", "gruneisen_parameter": 0.4, "slope_cm-1_per_GPa": 1.4, "kinetic_energy_and_motion": "O 56%, Fe 43%"}, {"frequency_cm-1": 179, "symmetry": "A1g", "allowed_in": "Raman", "gruneisen_parameter": 0.54, "slope_cm-1_per_GPa": 2.2, "kinetic_energy_and_motion": "Se 65%, O 35%; shifts SeO₄ groups"}, {"frequency_cm-1": 196, "symmetry": "Eg", "allowed_in": "Raman", "gruneisen_parameter": 1.03, "slope_cm-1_per_GPa": 4.7, "kinetic_energy_and_motion": "O 97%"}, {"frequency_cm-1": 198, "symmetry": "Eu", "allowed_in": "infrared", "gruneisen_parameter": 0.11, "slope_cm-1_per_GPa": 0.5, "kinetic_energy_and_motion": "Fe 59%, O 39%"}, {"frequency_cm-1": 213, "symmetry": "Eu", "allowed_in": "infrared", "gruneisen_parameter": 0.82, "slope_cm-1_per_GPa": 4.0, "kinetic_energy_and_motion": "O 77%, Fe 21%"}, {"frequency_cm-1": 215, "symmetry": "Eg", "allowed_in": "Raman", "gruneisen_parameter": 1.26, "slope_cm-1_per_GPa": 6.2, "kinetic_energy_and_motion": "O 98%"}, {"frequency_cm-1": 222, "symmetry": "A2u", "allowed_in": "infrared", "gruneisen_parameter": 1.03, "slope_cm-1_per_GPa": 5.3, "kinetic_energy_and_motion": "O 61%, Se 22%"}, {"frequency_cm-1": 236, "symmetry": "Eu", "allowed_in": "infrared", "gruneisen_parameter": 0.98, "slope_cm-1_per_GPa": 5.3, "kinetic_energy_and_motion": "O 70%, Fe 26%"}, {"frequency_cm-1": 270, "symmetry": "A2u", "allowed_in": "infrared", "gruneisen_parameter": 0.19, "slope_cm-1_per_GPa": 1.2, "kinetic_energy_and_motion": "O 50%, Fe 41%"}, {"frequency_cm-1": 271, "symmetry": "A1g", "allowed_in": "Raman", "gruneisen_parameter": 0.72, "slope_cm-1_per_GPa": 4.5, "kinetic_energy_and_motion": "O 96%; shifts OH groups"}, {"frequency_cm-1": 307, "symmetry": "Eg", "allowed_in": "Raman", "gruneisen_parameter": 0.81, "slope_cm-1_per_GPa": 5.7, "kinetic_energy_and_motion": "O 92%; shifts OH groups"}, {"frequency_cm-1": 318, "symmetry": "A2u", "allowed_in": "infrared", "gruneisen_parameter": 0.06, "slope_cm-1_per_GPa": 0.4, "kinetic_energy_and_motion": "Fe 76%, O 22%"}, {"frequency_cm-1": 346, "symmetry": "Eu", "allowed_in": "infrared", "gruneisen_parameter": 0.08, "slope_cm-1_per_GPa": 0.6, "kinetic_energy_and_motion": "O 89%; bends SeO₄ groups"}, {"frequency_cm-1": 366, "symmetry": "Eg", "allowed_in": "Raman", "gruneisen_parameter": 0.26, "slope_cm-1_per_GPa": 2.1, "kinetic_energy_and_motion": "O 97%; bends SeO₄ groups"}, {"frequency_cm-1": 405, "symmetry": "A1g", "allowed_in": "Raman", "gruneisen_parameter": 0.69, "slope_cm-1_per_GPa": 6.4, "kinetic_energy_and_motion": "O 93%; shifts OH groups"}, {"frequency_cm-1": 409, "symmetry": "A2u", "allowed_in": "infrared", "gruneisen_parameter": 0.98, "slope_cm-1_per_GPa": 9.2, "kinetic_energy_and_motion": "O 50%, Fe 38%; shifts OH groups"}, {"frequency_cm-1": 417, "symmetry": "Eg", "allowed_in": "Raman", "gruneisen_parameter": 0.16, "slope_cm-1_per_GPa": 1.5, "kinetic_energy_and_motion": "O 74%, Se 19%; bends SeO₄ groups"}, {"frequency_cm-1": 417, "symmetry": "A2g", "allowed_in": "neither Raman nor infrared", "gruneisen_parameter": 1.13, "slope_cm-1_per_GPa": 10.8, "kinetic_energy_and_motion": "O 94%; shifts OH groups"}, {"frequency_cm-1": 420, "symmetry": "Eu", "allowed_in": "infrared", "gruneisen_parameter": 0.26, "slope_cm-1_per_GPa": 2.5, "kinetic_energy_and_motion": "O 62%, Fe 24%; stretches Fe–O"}, {"frequency_cm-1": 446, "symmetry": "Eu", "allowed_in": "infrared", "gruneisen_parameter": 0.69, "slope_cm-1_per_GPa": 7.1, "kinetic_energy_and_motion": "O 63%, Fe 31%; stretches Fe–O"}, {"frequency_cm-1": 450, "symmetry": "A2u", "allowed_in": "infrared", "gruneisen_parameter": 0.05, "slope_cm-1_per_GPa": 0.6, "kinetic_energy_and_motion": "O 86%; bends SeO₄ groups"}, {"frequency_cm-1": 463, "symmetry": "A1g", "allowed_in": "Raman", "gruneisen_parameter": 0.07, "slope_cm-1_per_GPa": 0.8, "kinetic_energy_and_motion": "O 90%; bends SeO₄ groups"}, {"frequency_cm-1": 483, "symmetry": "Eu", "allowed_in": "infrared", "gruneisen_parameter": 0.99, "slope_cm-1_per_GPa": 11.0, "kinetic_energy_and_motion": "O 78%, Fe 15%; shifts OH groups"}, {"frequency_cm-1": 501, "symmetry": "A1u", "allowed_in": "neither Raman nor infrared", "gruneisen_parameter": 1.19, "slope_cm-1_per_GPa": 13.7, "kinetic_energy_and_motion": "O 81%; shifts OH groups"}, {"frequency_cm-1": 554, "symmetry": "A2u", "allowed_in": "infrared", "gruneisen_parameter": 1.18, "slope_cm-1_per_GPa": 15.0, "kinetic_energy_and_motion": "H 89%; turns OH groups"}, {"frequency_cm-1": 555, "symmetry": "Eg", "allowed_in": "Raman", "gruneisen_parameter": 0.86, "slope_cm-1_per_GPa": 11.0, "kinetic_energy_and_motion": "O 91%; shifts OH groups"}, {"frequency_cm-1": 563, "symmetry": "Eg", "allowed_in": "Raman", "gruneisen_parameter": 1.36, "slope_cm-1_per_GPa": 17.6, "kinetic_energy_and_motion": "H 89%; turns OH groups"}, {"frequency_cm-1": 642, "symmetry": "Eu", "allowed_in": "infrared", "gruneisen_parameter": 1.25, "slope_cm-1_per_GPa": 18.5, "kinetic_energy_and_motion": "H 93%; turns OH groups"}, {"frequency_cm-1": 754, "symmetry": "A1g", "allowed_in": "Raman", "gruneisen_parameter": 0.74, "slope_cm-1_per_GPa": 12.8, "kinetic_energy_and_motion": "H 93%; turns OH groups"}, {"frequency_cm-1": 828, "symmetry": "Eu", "allowed_in": "infrared", "gruneisen_parameter": 0.44, "slope_cm-1_per_GPa": 8.3, "kinetic_energy_and_motion": "O 79%, Se 19%; stretches Se–O antisymmetrically"}, {"frequency_cm-1": 843, "symmetry": "A2u", "allowed_in": "infrared", "gruneisen_parameter": 0.28, "slope_cm-1_per_GPa": 5.5, "kinetic_energy_and_motion": "O 98%; stretches Se–O symmetrically"}, {"frequency_cm-1": 846, "symmetry": "A1g", "allowed_in": "Raman", "gruneisen_parameter": 0.26, "slope_cm-1_per_GPa": 5.1, "kinetic_energy_and_motion": "O 99%; stretches Se–O symmetrically"}, {"frequency_cm-1": 849, "symmetry": "Eg", "allowed_in": "Raman", "gruneisen_parameter": 0.38, "slope_cm-1_per_GPa": 7.4, "kinetic_energy_and_motion": "O 79%, Se 18%; stretches Se–O antisymmetrically"}, {"frequency_cm-1": 882, "symmetry": "A2u", "allowed_in": "infrared", "gruneisen_parameter": -0.19, "slope_cm-1_per_GPa": -3.9, "kinetic_energy_and_motion": "O 78%, Se 21%; stretches Se–O antisymmetrically"}, {"frequency_cm-1": 885, "symmetry": "A1g", "allowed_in": "Raman", "gruneisen_parameter": -0.02, "slope_cm-1_per_GPa": -0.3, "kinetic_energy_and_motion": "O 76%, Se 20%; stretches Se–O antisymmetrically"}, {"frequency_cm-1": 965, "symmetry": "A2g", "allowed_in": "neither Raman nor infrared", "gruneisen_parameter": 0.3, "slope_cm-1_per_GPa": 6.6, "kinetic_energy_and_motion": "H 94%; turns OH groups"}, {"frequency_cm-1": 1020, "symmetry": "A1u", "allowed_in": "neither Raman nor infrared", "gruneisen_parameter": 0.48, "slope_cm-1_per_GPa": 11.2, "kinetic_energy_and_motion": "H 91%; turns OH groups"}, {"frequency_cm-1": 1021, "symmetry": "Eu", "allowed_in": "infrared", "gruneisen_parameter": 0.4, "slope_cm-1_per_GPa": 9.4, "kinetic_energy_and_motion": "H 92%; turns OH groups"}, {"frequency_cm-1": 1038, "symmetry": "Eg", "allowed_in": "Raman", "gruneisen_parameter": 0.47, "slope_cm-1_per_GPa": 11.3, "kinetic_energy_and_motion": "H 90%; turns OH groups"}, {"frequency_cm-1": 3573, "symmetry": "Eu", "allowed_in": "infrared", "gruneisen_parameter": -0.29, "slope_cm-1_per_GPa": -23.6, "kinetic_energy_and_motion": "H 94%; stretches O–H"}, {"frequency_cm-1": 3574, "symmetry": "Eg", "allowed_in": "Raman", "gruneisen_parameter": -0.29, "slope_cm-1_per_GPa": -23.6, "kinetic_energy_and_motion": "H 94%; stretches O–H"}, {"frequency_cm-1": 3597, "symmetry": "A2u", "allowed_in": "infrared", "gruneisen_parameter": -0.23, "slope_cm-1_per_GPa": -19.1, "kinetic_energy_and_motion": "H 94%; stretches O–H"}, {"frequency_cm-1": 3603, "symmetry": "A1g", "allowed_in": "Raman", "gruneisen_parameter": -0.22, "slope_cm-1_per_GPa": -18.1, "kinetic_energy_and_motion": "H 94%; stretches O–H"}], "bulk_modulus_GPa": 44, "percent_change_of_axes_for_1_percent_of_volume": {"a": 0.16, "c": 0.69}}, "structure": {"cell": {"a": 7.447, "c": 17.937}, "sites": [["Rb", "3a", 0, 0, 0], ["Fe", "9d", 0.5, 0, 0.5], ["H", "18h", 0.1392, 0.8608, 0.55], ["Se", "6c", 0, 0, 0.3089], ["O", "6c", 0, 0, 0.3998], ["O", "18h", 0.1204, 0.8796, 0.7227], ["O", "18h", 0.1265, 0.8735, 0.1408]], "relaxed_in": "r²SCAN+U (U = 2.5 eV on Fe)", "starting_structure": "a measured one from the Crystallography Open Database"}, "ground_state": {"method": "r²SCAN+U", "program": "dft", "energy_above_hull_meV_per_atom": 0, "magnetic_order": "ferrimagnetic", "kind_of_order_is_decided_in_this_method": false}, "notes_on_the_results": {"notes": ["A separate calculation of its harmonic spectrum, by frozen waves, found no imaginary mode at its own wavevectors.", "The remaining notes are on the crystal's structure and ground state.", "The magnetic order is undecided, since the lowest states are too close to rank with confidence.", "The gap depends on the order: in r²SCAN+U and on the same k-points, another state, with opposed spins and no net moment, has a gap that is 0.34 eV wider.", "A non-collinear magnetic order, of which none was calculated, is likely to be lower.", "In its magnetic order, a distortion shifts atoms by up to 0.01 Å, which is averaged out in the structure that is given."]}, "run_times": {"this_property": ["r²SCAN+U relaxation in a fixed cell, 7 runs (26 atoms, 5×5×5 k-mesh, spin-polarised): from 31 s (2 steps) to 60 s (6 steps) on 16 vCPUs (AMD EPYC), summing to 5.1 min.", "r²SCAN+U finite-difference Γ-point phonons with their ground state, 3 runs (26 atoms, 60 k-points, spin-polarised): 7.6 to 20 min each on 16 vCPUs, summing to 43 min.", "Together these used 13 vCPU-hours."]}}